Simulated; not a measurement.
{"material": "P-3m1 Sb₂Te(0001) on Fm-3m CoSi₂(111)", "family": "joints between two conductors", "design": {"substrate": "CoSi2", "film": "Sb2Te", "fit": 1}, "method": "One abrupt interface between two stoichiometric slabs in vacuum, at 0 K, with the film strained to the substrate. Indices are on the axes of each space group's standard setting. Each crystal was relaxed beforehand in r²SCAN+rVV10 in VASP. The learned potential PET-MAD ranked its faces and endings, and with D3 chose the arrangement, and but for magnetic metals and some other magnets set the film's thinning and inner displacements and each slab's far face, which DFT holds as they are. r²SCAN+rVV10 in our DFT code (PAW, 480 eV, dipole correction) relaxed up to 6 Å on each side of the interface, and the same atoms of each slab alone, for up to three pairs of endings. The values are those of the pair with the highest work of separation less the cost of its two cuts, which is the potential's less what the bare slabs gain in DFT.", "check_against_measurements": {"summary": "The works were compared with published values for 30 pairs. The 6 pairs of solid elements, whose values rest on estimated surface energies, were 0.27 J/m² off (root mean square), but the 24 of a metal on a carbide, nitride or boride, mostly measured as liquid drops and then raised by 28% (the median by which the solid metals' calculated surface energies exceed their liquids' measured surface tensions), were 1.3 J/m² too high on average, and their differences hardly beat predicting none (1.15 against 1.26 J/m²). The work functions of 41 faces, nearly all of elements, were 0.31 eV off, and 0.11 eV too low on average. Works between other compounds, and the distance, are unchecked. About a fifth of the library was added after this comparison: most of its magnets, ordered alloys and semimetals, every crystal of over 24 atoms, and those with Pr, Nd or a noble gas.", "properties": {"work of separation": {"bar": "missed, with an error in a change of 1.18 J/m², against a bar of 0.45 and 1.44 for predicting no change", "least_change_taken_as_resolved": "1.45 J/m²"}, "contact potential": {"bar": "missed, with an error in a change of 0.41 eV, against a bar of 0.30 and 0.82 for predicting no change", "least_change_taken_as_resolved": "0.45 eV"}}}, "warnings": ["Nothing tests how far the two crystals would react in time, or whether this interface could be grown. Other faces, endings or oxygen contents can give very different values."], "caution": "Some of these results are doubtful; see the notes after them.", "substrate": {"formula": "CoSi2", "space_group": "Fm-3m", "lattice_lengths_A": [5.308, 5.308, 5.308], "face": "(111)", "cells_in_the_ending": 1, "outer_planes_before_relaxing": "Si, Co at 0.8 Å, Si at 1.5 Å", "on_the_relaxed_bare_face": "each element's outermost atom lies at a depth of 0.0 Å for Si and 0.7 Å for Co", "bare_work_function_eV": 5.22}, "film": {"formula": "Sb2Te", "space_group": "P-3m1", "lattice_lengths_A": [4.316, 4.316, 17.768], "face": "(0001)", "cells_in_the_ending": 1, "outer_planes_before_relaxing": "Sb, Sb at 1.5 Å", "on_the_relaxed_bare_face": "each element's outermost atom lies at a depth of 0.0 Å for Sb and 7.9 Å for Te", "note": "The lattice lengths are the unstrained crystal's, and the bare levels the strained film's.", "bare_work_function_eV": 4.39}, "fit": "3 cells of Sb₂Te(0001) on 4 of CoSi₂(111), with [01-10] along [10-1], in 48.8 Å² and 75 atoms; the film is strained by +0.4% and +0.4% in the plane and −0.4% along its normal", "values": {"work_of_separation_J_per_m2": 0.88, "shortest_distance_across_A": 2.58, "contact_potential_eV": -0.83}, "standard_errors": {"contact_potential_eV": 0.06}, "definitions": {"work_of_separation_J_per_m2": "The energy to part the interface into two relaxed slabs, with the film still strained.", "shortest_distance_across_A": "The shortest distance between an atom of the substrate and one of the film.", "contact_potential_eV": "The film's work function less the substrate's, on the bare faces that join.", "standard_errors": "Rough allowances for tied endings, a field in a slab, charge in r²SCAN's bands or a semimetal's gap on the k-mesh. They aren't statistical, and leave out the method's own error."}, "search": ["the learned potential PET-MAD, with D3's dispersion, relaxed 32 placings of 2 pairs of endings, and has a work of separation of 0.84 J/m² for this one", "CoSi₂ ends, before relaxing and in one cell of its face, in Si, Co at 0.8 Å, Si at 1.5 Å", "Sb₂Te ends, before relaxing and in one cell of its face, in Sb, Sb at 1.5 Å"], "other_endings": ["in the same DFT with Sb₂Te ending in Te, Sb at 1.7 Å, which ranks 0.34 J/m² behind: contact potential −0.76 eV and work of separation 0.53 J/m², with a bare work function of 4.46 eV for Sb₂Te and Te–Si nearest across (its joined cell's furthest atom, of Te, moved 0.36 Å)"], "bonding": "shortest distance across 2.58 Å (Sb–Co, the film's atom first); contacts within 1.17 times their covalent radii and 0.7 Å of both atoms' shortest: Sb–Co 2.0 per nm² at 2.58 Å, Sb–Si 6.1 per nm² at 2.61–2.92 Å", "structure": {"cell_A": [[7.507, 0.0, 0.0], [-3.753, 6.501, 0.0], [0.0, 0.0, 40.96]], "symbols": "Si Co Si Si Co Si Si Co Si Si Co Si Si Co Si Si Co Si Si Co Si Si Co Si Si Co Si Si Co Si Si Co Si Si Co Si Si Co Si Si Co Si Si Co Si Si Co Si Te Sb Te Sb Te Sb Sb Sb Sb Te Sb Te Sb Te Sb Sb Sb Sb Te Sb Te Sb Te Sb Sb Sb Sb", "substrate_atoms": 48, "positions_from_the_learned_potential_A": [[-0.01, 2.17, 6.68], [3.75, 6.5, 7.29], [1.87, 1.08, 8.07], [7.5, 0.0, 9.6], [1.87, 1.08, 10.37], [-0.0, 2.17, 11.14], [1.88, 1.08, 12.65], [0.01, 2.17, 13.39], [0.0, 0.01, 14.12], [0.01, 2.17, 15.63], [3.72, 6.5, 16.37], [1.8, 1.04, 17.06], [-1.88, 5.42, 6.68], [5.63, 3.25, 7.29], [-0.0, 4.33, 8.07], [5.63, 3.25, 9.6], [-0.01, 4.33, 10.37], [-1.88, 5.42, 11.14], [0.01, 4.34, 12.65], [-1.86, 5.43, 13.43], [-1.87, 3.25, 14.09], [-1.89, 5.42, 15.7], [5.6, 3.23, 16.32], [-0.1, 4.27, 17.08], [3.75, 2.17, 6.68], [-0.0, 6.5, 7.29], [5.63, 1.08, 8.07], [3.75, 0.0, 9.6], [5.62, 1.08, 10.37], [3.75, 2.17, 11.14], [5.62, 1.08, 12.66], [3.74, 2.15, 13.47], [-0.01, 6.5, 14.23], [3.7, 2.12, 15.75], [-0.04, 6.48, 16.71], [5.68, 1.12, 17.0], [1.87, 5.42, 6.68], [1.87, 3.25, 7.29], [3.75, 4.33, 8.07], [1.87, 3.25, 9.6], [3.75, 4.33, 10.37], [1.87, 5.42, 11.14], [3.74, 4.33, 12.67], [1.86, 5.42, 13.47], [1.87, 3.25, 14.2], [1.82, 5.4, 15.76], [1.84, 3.23, 16.56], [3.76, 4.33, 17.03], [3.1, 2.48, 34.28], [1.85, 4.65, 32.61], [4.35, 4.65, 30.66], [3.1, 2.48, 28.75], [1.85, 4.65, 27.07], [4.35, 4.64, 24.52], [3.17, 2.48, 22.96], [1.84, 4.65, 20.89], [4.36, 4.65, 19.53], [-0.65, 4.64, 34.28], [1.85, 0.32, 32.61], [4.35, 0.31, 30.66], [-0.65, 4.65, 28.75], [1.85, 0.31, 27.07], [4.35, 0.31, 24.52], [-0.7, 4.66, 22.96], [1.87, 0.37, 20.91], [4.26, 0.22, 19.24], [6.85, 0.31, 34.28], [5.61, 2.48, 32.61], [0.6, 2.48, 30.66], [6.86, 0.31, 28.75], [5.6, 2.48, 27.07], [0.6, 2.48, 24.52], [6.87, 0.33, 23.02], [5.56, 2.4, 20.84], [0.75, 2.64, 19.12]], "relaxed_positions_A": [[-0.01, 2.17, 6.68], [3.75, 6.5, 7.29], [1.87, 1.08, 8.07], [7.5, 0.0, 9.6], [1.87, 1.08, 10.37], [-0.0, 2.17, 11.14], [1.91, 1.09, 12.66], [0.03, 2.18, 13.38], [0.03, 0.02, 14.16], [0.05, 2.2, 15.62], [3.8, 6.54, 16.44], [1.87, 1.14, 17.05], [-1.88, 5.42, 6.68], [5.63, 3.25, 7.29], [-0.0, 4.33, 8.07], [5.63, 3.25, 9.6], [-0.01, 4.33, 10.37], [-1.88, 5.42, 11.14], [0.03, 4.35, 12.66], [-1.83, 5.44, 13.46], [-1.84, 3.26, 14.14], [-1.83, 5.45, 15.74], [5.68, 3.27, 16.41], [0.03, 4.29, 17.07], [3.75, 2.17, 6.68], [-0.0, 6.5, 7.29], [5.63, 1.08, 8.07], [3.75, 0.0, 9.6], [5.62, 1.08, 10.37], [3.75, 2.17, 11.14], [5.65, 1.09, 12.66], [3.78, 2.16, 13.45], [0.03, 6.52, 14.26], [3.8, 2.17, 15.73], [0.04, 6.53, 16.74], [5.74, 1.15, 17.05], [1.87, 5.42, 6.68], [1.87, 3.25, 7.29], [3.75, 4.33, 8.07], [1.87, 3.25, 9.6], [3.75, 4.33, 10.37], [1.87, 5.42, 11.14], [3.78, 4.34, 12.68], [1.89, 5.44, 13.46], [1.91, 3.26, 14.16], [1.9, 5.45, 15.74], [1.92, 3.28, 16.44], [3.8, 4.36, 17.05], [2.82, 2.3, 34.48], [1.57, 4.48, 32.81], [4.07, 4.47, 30.86], [2.82, 2.31, 28.95], [1.57, 4.47, 27.27], [4.07, 4.47, 24.72], [2.84, 2.31, 23.18], [1.48, 4.45, 20.91], [4.06, 4.48, 19.64], [-0.94, 4.47, 34.48], [1.57, 0.14, 32.81], [4.07, 0.14, 30.86], [-0.93, 4.47, 28.95], [1.57, 0.14, 27.27], [4.07, 0.14, 24.72], [-0.95, 4.47, 23.19], [1.58, 0.22, 20.96], [4.01, 0.11, 19.31], [6.57, 0.14, 34.48], [5.32, 2.31, 32.81], [0.32, 2.31, 30.86], [6.57, 0.14, 28.95], [5.32, 2.31, 27.27], [0.31, 2.3, 24.72], [6.58, 0.14, 23.21], [5.32, 2.23, 20.93], [0.31, 2.33, 19.21]], "largest_force_eV_per_A": 0.034}, "notes_on_the_results": {"warnings": ["Sb₂Te has few states at its Fermi level, which its faces, strain or doping can therefore move, and it's calculated without spin–orbit coupling. On this k-mesh its slab shows a gap of 0.11 eV, within which that level is unsure, and the standard errors allow half of it."]}, "run_times": ["structure search with the learned potential PET-MAD and D3 (75 atoms): 144 s on 16 vCPUs (AMD EPYC).", "r²SCAN+rVV10 relaxation of a slab in our DFT code, 5 runs (27 to 75 atoms): 34 to 636 s each on 16 vCPUs (AMD EPYC, Intel Xeon).", "r²SCAN+rVV10 single point of a slab in our DFT code, 5 runs (27 to 75 atoms): 97 to 1,525 s each on 16 vCPUs (Intel Xeon)."]}